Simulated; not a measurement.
{"formula": "Na3LiBi2O6", "space_group": "C2/m", "property": "electric field gradients and quadrupole couplings", "method": {"name": "r²SCAN", "program": "dft", "known_error": "In our tests on 74 crystals, none a known magnet or with a U, 83 quadrupole couplings lay typically 10% from the measured ones, but small ones can be far off, and in four salts with nearly degenerate d orbitals Fe's Mössbauer splittings were mostly 1.6 to 3 times too large."}, "notes": ["The gradients are for atoms at rest. Vzz is the tensor's principal value of largest size. A coupling is the size of eQVzz/h, for the isotope's tabulated quadrupole moment Q (Stone, IAEA, INDC(NDS)-0833, 2021, and for Bi arXiv:2503.19488). A site's number counts its element's sites in the structure's order. The gradients are calculated with harder PAW data than usual, which can change the gradients at elements other than Bi by about a tenth.", "Spin–orbit coupling is left out, which can move the gradients at and beside Bi. In our tests it moved some heavy elements' by next to nothing, and Bi's in Bi₂Se₃ by over half.", "The gradients are those of the magnetic state, whose order, uneven filling of the orbitals or slight distortion can give a site a gradient or an asymmetry that the structure's symmetry forbids. Where it makes a site's atoms differ, the largest is given. An NQR line leaves out the hyperfine field of that order, which would split it.", "The remaining notes are on the crystal's structure and ground state.", "r²SCAN can choose the wrong magnetic order, or give one to a crystal that really has none."], "caution": "Some of these results are doubtful; see the notes after them.", "structure": {"cell": {"a": 5.803, "b": 9.998, "c": 5.808, "beta": 109.22}, "sites": [["Na", "2a", 0, 0, 0], ["Na", "4g", 0, 0.3427, 0], ["Li", "2d", 0, 0.5, 0.5], ["Bi", "4h", 0, 0.1665, 0.5], ["O", "4i", 0.2339, 0, 0.7257], ["O", "8j", 0.2462, 0.3258, 0.7201]], "relaxed_in": "r²SCAN", "starting_structure": "a calculated one from the Alexandria database"}, "values": {"sites": {"Na1": {"Vzz_1e21_V_per_m2": -0.78, "asymmetry": 0.16, "isotope": "23Na", "quadrupole_coupling_size_MHz": 1.95, "highest_NQR_line_MHz": 0.98}, "Na2": {"Vzz_1e21_V_per_m2": 0.44, "asymmetry": 0.84, "isotope": "23Na", "quadrupole_coupling_size_MHz": 1.1, "highest_NQR_line_MHz": 0.611}, "Li": {"Vzz_1e21_V_per_m2": 0.031, "asymmetry": 0.22, "isotope": "7Li", "quadrupole_coupling_size_MHz": 0.03, "highest_NQR_line_MHz": 0.015}, "Bi": {"Vzz_1e21_V_per_m2": 6.62, "asymmetry": 0.28, "Vzz_axis": "at 57° to its shortest bond (to O)", "isotope": "209Bi", "quadrupole_coupling_size_MHz": 67.5, "highest_NQR_line_MHz": 11.2}, "O1": {"Vzz_1e21_V_per_m2": -5.73, "asymmetry": 0.59, "isotope": "17O", "quadrupole_coupling_size_MHz": 3.55, "highest_NQR_line_MHz": 1.0}, "O2": {"Vzz_1e21_V_per_m2": 8.06, "asymmetry": 0.55, "isotope": "17O", "quadrupole_coupling_size_MHz": 4.99, "highest_NQR_line_MHz": 1.42}}}, "ground_state": {"method": "r²SCAN", "program": "dft", "energy_above_hull_meV_per_atom": 92, "magnetic_order": "antiferromagnetic"}, "notes_on_the_results": {"notes": ["By Löwdin's projections, Bi's p orbital along the axis of Vzz holds 0.58 electrons, and the two across it 0.58 each on average. These counts move charge from anions to cations, so they compare only between sites with like neighbours, and to about 0.03 electron. In our tests an imbalance of under 0.2 electron followed the gradient poorly.", "Where the asymmetry is near 1, Vzz's sign and axis say little.", "The remaining notes are on the crystal's structure and ground state.", "In r²SCAN, a gap as narrow as this crystal's is often half the real one, or less.", "By the formula's charges, its Bi has a partly filled s shell, so in the real crystal those ions may split into two valences, and have no moments. In our tests the lowest forms of BaBiO₃, SrBiO₃ and BiO₂ had two Bi sites and no moments."]}, "run_times": {"this_property": ["r²SCAN single point with electric field gradients (24 atoms, 320 k-points, spin-polarised, 800 eV cutoff): 56 s on 16 vCPUs (AMD EPYC).", "r²SCAN single point (24 atoms, 320 k-points, spin-polarised): 2.9 min on 16 vCPUs (Intel Xeon).", "Together these used 61 vCPU-minutes."]}}